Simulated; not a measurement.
{"formula": "Ba2Sr2Au", "space_group": "P4/mmm", "property": "relaxed structure and formation energy", "method": {"name": "r²SCAN", "program": "dft", "known_error": "On alloys and other crystals with few anions or none in our tests, it missed measured formation enthalpies by 0.05 eV per atom and volumes by 1.5% on average. Its competing phases and elements may have used any of our builds. Put on one zero, their energies agreed within 0.13 meV per atom in nine of ten, but about one magnetic run in fifty ended in another state."}, "notes": ["A learned potential took the relaxation's first steps, and DFT finished it. No distortion of lower symmetry was looked for, except any that an order of spins or orbitals brings, so the crystal may be unstable against one.", "The values with spin–orbit coupling rest on a further run, with no atom moved. All the others leave it out.", "The hull is built from a list of measured and predicted phases of these elements, in the same method. Most of those were relaxed by a learned potential and then loosely by DFT, which in a few left the potential's cell as it was.", "In our tests the cohesive energies of 22 transition metals missed by 0.4 eV per atom on average, and a compound carries its elements' errors in proportion.", "The states at the Fermi level are averaged over about 0.1 eV.", "A label such as Ba1 counts that element's sites, in the structure's order.", "The formation energy is relative to bcc Ba, fcc Sr (ferromagnetic in r²SCAN, unlike the real metal; the moments lower that metal by about 8 meV per Sr atom) and fcc Au.", "Our list of phases has no other structure of this formula, so none was compared."], "values": {"formation_energy_eV_per_atom": -0.35, "energy_above_hull_meV_per_atom": 14, "cohesive_energy_eV_per_atom": 2.57, "band_gap_eV": 0.0, "states_at_fermi_level_per_eV_per_atom": 0.84, "unenhanced_sommerfeld_coefficient_mJ_per_K2_per_mol_of_atoms": 1.98, "density_g_per_cm3": 4.18, "volume_Å3_per_atom": 51.37, "magnetic_order": "none", "formation_energy_with_spin_orbit_eV_per_atom": -0.35, "band_gap_with_spin_orbit_eV": 0.0, "states_at_fermi_level_with_spin_orbit_per_eV_per_atom": 0.83, "dimensions_of_bonding": 3, "is_polar": false, "nearest_neighbours_Å": {"Sr–Au": 3.15, "Ba–Au": 3.24, "Ba–Ba": 4.45}, "neighbours": {"Ba1": "2 Au at 3.24 Å (180° apart) and 4 Ba at 4.45 Å", "Ba2": "4 Ba at 4.45 Å and 8 Sr at 4.52 Å [cuboctahedron]", "Sr": "2 Au at 3.15 Å (180° apart), 4 Sr at 4.45 Å and 8 Ba at 4.52 Å", "Au": "4 Sr at 3.15 Å and 2 Ba at 3.24 Å"}, "lowest_mixture_of_other_formulas": [{"formula": "Sr7Au3", "space_group": "Pnma", "share_of_atoms": 0.514, "formation_energy_eV_per_atom": -0.539, "structure_is_by_analogy": true}, {"formula": "Ba13Sr2", "space_group": "P-1", "share_of_atoms": 0.303, "formation_energy_eV_per_atom": -0.022, "structure_is_from": "Alexandria"}, {"formula": "Ba3Au", "space_group": "P6_322", "share_of_atoms": 0.183, "formation_energy_eV_per_atom": -0.436, "structure_is_from": "our own calculations"}], "energy_above_that_mixture_meV_per_atom": 14}, "structure": {"cell": {"a": 6.298, "c": 6.476}, "sites": [["Ba", "1a", 0, 0, 0], ["Ba", "1c", 0.5, 0.5, 0], ["Sr", "2e", 0, 0.5, 0.5], ["Au", "1b", 0, 0, 0.5]], "relaxed_in": "r²SCAN", "before_relaxation": {"source": "a calculated one from the Alexandria database", "space_group": "P4/mmm", "cell": {"a": 6.29, "c": 6.509}, "sites": [["Ba", "1a", 0, 0, 0], ["Ba", "1c", 0.5, 0.5, 0], ["Sr", "2e", 0, 0.5, 0.5], ["Au", "1b", 0, 0, 0.5]]}}, "notes_on_the_results": {"notes": ["The Sr₇Au₃ in the mixture lies 2 meV per atom below a measured form, which is in space group P6_3mc (COD 1510514).", "The relaxed crystal is itself among the listed phases, one from Alexandria.", "No lower state came from starting with parallel or opposed spins."]}, "run_times": {"relaxation_and_ground_state": ["The learned potential PET-MAD, first guess at the structure, which DFT may not use (5 atoms): 13 s on 4 vCPUs (Intel Xeon).", "r²SCAN single point, 8 runs: from 7 s (5 atoms, 128 k-points, light settings) to 33 s (10 atoms, 64 k-points, spin-polarised, light settings) on 4 vCPUs (AMD EPYC), summing to 2.6 min.", "r²SCAN relaxation, 2 runs (5 atoms, 5 steps): 16 s (150 k-points) and 22 s (320 k-points) on 4 vCPUs (AMD EPYC).", "r²SCAN single point with band energies (5 atoms, 192 k-points, bands at 108 k-points): 15 s on 4 vCPUs (AMD EPYC).", "r²SCAN single point with density of states (5 atoms, 5×5×5 k-mesh, 10×10×10 k-mesh for the density of states): 16 s on 4 vCPUs (AMD EPYC).", "r²SCAN+SOC single point with density of states (5 atoms, 5×5×5 k-mesh, 10×10×10 k-mesh for the density of states): 18 s on 16 vCPUs (AMD EPYC).", "Together these used 21 vCPU-minutes."]}}